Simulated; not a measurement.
{"formula": "Cs2NaWCl6", "space_group": "Fm-3m", "property": "Bader charges", "method": {"name": "r²SCAN+U+rVV10 (U = 3 eV on W), with Bader's analysis of the density", "program": "our DFT code", "known_error": "In our tests on over 100 crystals, our DFT code's and VASP's mean charges of an element differed by 0.01 e in the median, and by about 0.3 e at most, in perchlorates, where our DFT code's match a calculation with all the electrons."}, "notes": ["A Bader charge is not an oxidation state: in a salt it's usually smaller, and in an alloy it also counts how the atoms share the space.", "Our own script averages the atoms' charges, and gives any maximum of the density on a bond between two like atoms of a non-metal or metalloid to those atoms.", "The values leave out spin–orbit coupling.", "The remaining notes are on the crystal's structure and ground state.", "The magnetic orders were compared without spin–orbit coupling, which is strong on W, and can change which is lowest.", "r²SCAN+U+rVV10 can choose the wrong magnetic order, or give one to a crystal that really has none."], "caution": "The crystal's structure or ground state is in some doubt; see the notes after the results.", "values": {"mean_charges_e": {"Cs": 0.88, "Na": 0.89, "W": 1.82, "Cl": -0.74}, "mean_basin_volumes_Å3": {"Cs": 36.2, "Na": 8.7, "W": 14.7, "Cl": 30.4}}, "structure": {"cell": {"a": 10.364}, "sites": [["Cs", "8c", 0.25, 0.25, 0.25], ["Na", "4a", 0, 0, 0], ["W", "4b", 0.5, 0.5, 0.5], ["Cl", "24e", 0.2619, 0, 0]], "relaxed_in": "r²SCAN+U+rVV10 (U = 3 eV on W)", "starting_structure": "a calculated one from the Open Quantum Materials Database"}, "ground_state": {"method": "r²SCAN+U+rVV10", "program": "our DFT code", "energy_above_hull_meV_per_atom": 0, "magnetic_order": "antiferromagnetic"}, "notes_on_the_results": {"notes": ["The remaining notes are on the crystal's structure and ground state.", "The gap in r²SCAN+U+rVV10 may be too narrow, but a U on Mo or W can also open a gap in a crystal that is really a metal."]}, "run_times": {"this_property": ["Our DFT code, r²SCAN+U+rVV10 single point with Bader charges (20 atoms, 108 k-points, spin-polarised): 27 s on 16 vCPUs (Intel Xeon)."]}}